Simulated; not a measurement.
{"material": "amorphous SiO₂/largely crystalline HfO₂ with an oxide layer of 75% Ce and 25% Ga", "family": "dipole layers between amorphous silica and largely crystalline hafnia", "design": {"dopant": "Ce", "codopant": "Ga", "share": 25}, "added_cations_1e14_per_cm2": {"Ce": 5.44, "Ga": 1.81}, "method": "Learned potentials made this structure. NEP89 quenched the two films, and PET-MAD relaxed them, and then, with every mass set to 25 u, melted the middle of the stack at 5000 K, held it at 3200 K for 4.5 ps, cooled it to 1400 K in 9 ps and then to 100 K, and relaxed it. r²SCAN at 500 eV (PAW, Γ point, dipole correction) then relaxed it for up to 12 steps, towards 0.12 eV/Å. Atoms tagged 0 stayed where the potentials put them, and those tagged 2 moved as one body. The undoped stacks' and crystalline oxides' values were calculated beforehand in the DFT code, with the same PAW files. A threshold shift is the vacuum step of a blank, which is the same stack with a layer of HfO₂, less this stack's.", "check_against_measurements": "This method missed its check: for six elements, differences between mean shifts were 0.32 V off, where 0.25 was allowed and predicting no change gives 0.44. That supports a large change's direction, and not its size. The other quantities are unchecked. No measured shift was compared for Ce. No measured shift was compared for Ga.", "limits": "There is no silicon channel, gate metal or fixed charge, and the layer was put at the interface by hand. The potentials have no explicit long-range electrostatics. PET-MAD's energies favour large dipoles more than r²SCAN's do, so it probably exaggerates differences between layers. The slab's free faces can set its gap. The melt's height is fixed by an assumed volume for each oxide, which the added thickness mostly repeats.", "note": "This is one small glass. Its step scatters from glass to glass by 0.6 to 1.2 V, depending on the layer, so only the mean of many is a prediction. A state's shares are as the DFT code divides it among the atoms, and another division would give other shares.", "zero_of_the_shifts": "The blank only adds HfO₂ to HfO₂, which should shift nothing, yet its vacuum step lies 0.26 ± 0.05 V from that of the stack with no layer, for an unknown cause. So the zero of these shifts is unsure by about that much, and those from the blank were mostly more negative than the measured ones.", "threshold_shift_of_all_cells_V": {"mean": -0.463, "standard_error": 0.065, "cells": 123, "mean_from_the_stack_with_no_layer": -0.201}, "r2SCAN": {"vacuum_step_hafnia_less_silica_eV": -1.33, "slab_gap_eV": 1.233, "highest_filled_state_shares": {"O": 0.95, "Si": 0.0, "Hf": 0.05, "Ga": 0.0, "Ce": 0.0}, "lowest_empty_state_shares": {"O": 0.04, "Si": 0.0, "Hf": 0.0, "Ga": 0.0, "Ce": 0.96}, "threshold_shift_V": -0.052, "largest_force_left_eV_per_angstrom": 0.107, "dopants": {"Ce": {"effective_coordination_number": 5.03, "oxygen_bond_angstrom": 2.242, "share_of_its_oxygens_on_Si": 0.38, "share_of_its_oxygens_on_Hf": 0.62}, "Ga": {"effective_coordination_number": 4.0, "oxygen_bond_angstrom": 1.84, "share_of_its_oxygens_on_Si": 0.38, "share_of_its_oxygens_on_Hf": 0.62}}, "Si_O_Si_bridges": 39, "oxygens_on_one_Si": 18, "O_O_bonds": 0}, "structure_from_the_learned_potentials": {"cell_angstrom": [10.5, 10.5, 29.0], "elements": "O O O O O O O O Si O Si O O O Si O Si O O Si O Si O O Si Si Si O O O Si O O O Si O Si O O O Si O O O O O O O O Si Si Si Si O Si O O O O Si O O Si O Si O Si O O O Si Si Hf O O Hf Hf O O O O Hf O O O O O Hf O Hf O O O O Hf O O Hf O Hf O Hf O O O O O O Hf O O O O Hf Hf Hf O Hf O O Hf O O O Hf O Hf O O O Hf Hf O O Hf O Hf O O O Hf O Hf O Ga Ce O O O O O O O O Ce Ga O O O Ce O O Ce Ce O Ce O", "tags": "00101010110110110010100000011110010101010110100010100010111100111010101121212222121221211112112121121212221122221211212211212212212211211112121111111111111111111111111", "positions_angstrom": [[5.346, 7.885, 5.396], [6.791, 5.822, 5.796], [7.955, 10.181, 10.527], [0.037, 2.566, 6.612], [5.637, 3.553, 11.28], [3.437, 4.273, 8.031], [1.396, 6.109, 18.147], [1.665, 0.792, 5.644], [2.545, 8.283, 10.252], [6.002, 1.278, 9.795], [1.586, 2.216, 6.406], [7.418, 4.878, 9.945], [10.496, 9.285, 12.304], [2.336, 8.826, 7.142], [7.511, 0.839, 9.47], [0.076, 0.923, 10.711], [7.77, 0.373, 6.244], [4.191, 5.452, 5.772], [0.8, 2.224, 14.826], [1.474, 7.513, 7.618], [6.628, 6.97, 15.736], [8.383, 5.905, 6.066], [7.542, 0.557, 7.84], [5.347, 9.317, 7.592], [9.937, 8.491, 5.856], [5.214, 8.133, 8.707], [2.143, 9.734, 5.781], [1.627, 3.525, 9.677], [1.894, 9.749, 10.404], [4.01, 8.459, 9.666], [9.452, 1.938, 11.257], [5.153, 6.782, 7.791], [8.458, 3.424, 7.931], [0.229, 7.587, 16.311], [2.932, 2.97, 8.846], [5.054, 1.218, 12.272], [5.375, 6.476, 6.194], [8.413, 7.638, 11.674], [8.534, 5.994, 7.691], [2.022, 7.244, 14.194], [9.028, 3.075, 6.433], [3.776, 7.416, 19.497], [9.968, 4.948, 9.504], [8.937, 9.77, 5.945], [6.139, 6.132, 11.692], [9.098, 7.178, 5.319], [3.725, 9.862, 5.34], [1.899, 6.135, 6.839], [8.416, 2.107, 10.036], [8.52, 4.809, 8.801], [6.849, 7.54, 11.231], [2.922, 4.879, 6.6], [5.168, 9.394, 5.964], [10.449, 7.977, 7.31], [1.74, 1.016, 14.265], [0.84, 8.941, 5.077], [6.497, 7.898, 9.678], [7.803, 4.229, 12.635], [8.846, 1.461, 12.696], [0.536, 4.315, 10.526], [6.382, 10.398, 5.53], [2.355, 1.893, 7.792], [6.767, 2.42, 16.1], [3.793, 2.302, 10.007], [1.422, 10.377, 16.796], [8.192, 1.866, 5.736], [5.128, 2.061, 10.907], [2.261, 3.598, 5.808], [1.691, 7.36, 9.213], [8.988, 4.465, 5.581], [0.946, 10.372, 11.54], [6.792, 4.647, 11.439], [3.868, 2.444, 23.498], [10.359, 0.151, 16.904], [2.579, 4.197, 23.868], [2.006, 6.624, 16.062], [1.203, 4.195, 22.398], [0.08, 9.446, 22.102], [7.86, 5.939, 21.908], [7.855, 9.44, 21.907], [9.602, 8.688, 19.966], [3.865, 9.444, 23.499], [9.32, 6.166, 18.134], [5.334, 5.944, 22.1], [5.019, 7.694, 23.919], [6.594, 3.842, 20.16], [2.607, 9.444, 21.916], [7.987, 2.381, 19.744], [3.74, 4.379, 19.749], [5.302, 3.912, 18.67], [8.255, 1.827, 15.791], [7.825, 7.692, 23.86], [8.653, 0.727, 18.803], [9.651, 6.013, 13.991], [1.202, 7.696, 22.4], [1.635, 4.723, 15.844], [2.574, 0.694, 23.87], [2.613, 9.332, 19.775], [1.368, 7.698, 20.243], [3.87, 5.944, 23.496], [3.188, 1.773, 14.546], [6.454, 4.195, 22.393], [1.739, 0.675, 20.183], [10.265, 7.696, 23.923], [5.021, 4.194, 23.921], [2.577, 7.697, 23.872], [9.387, 4.451, 16.087], [1.309, 4.217, 20.34], [9.113, 9.444, 23.491], [2.61, 5.948, 21.915], [0.083, 2.446, 22.102], [5.329, 9.446, 22.103], [9.39, 3.478, 19.067], [9.115, 2.445, 23.492], [2.501, 2.935, 16.223], [5.329, 5.412, 15.794], [5.016, 0.695, 23.923], [2.433, 2.546, 19.72], [7.823, 0.696, 23.856], [10.264, 0.695, 23.92], [7.907, 9.501, 19.661], [6.586, 10.013, 17.774], [7.826, 4.197, 23.869], [6.724, 3.914, 15.465], [6.446, 0.696, 22.391], [7.857, 2.453, 21.908], [8.461, 10.416, 16.657], [0.086, 5.947, 22.107], [10.268, 4.193, 23.922], [4.284, 2.062, 19.032], [1.2, 0.695, 22.398], [9.115, 5.943, 23.494], [8.607, 8.58, 17.646], [5.83, 5.661, 17.899], [6.449, 7.696, 22.39], [2.421, 1.076, 17.17], [2.478, 5.913, 19.86], [6.578, 0.711, 20.266], [1.664, 10.151, 15.174], [2.608, 2.442, 21.916], [10.432, 7.783, 18.474], [5.331, 2.446, 22.102], [10.414, 4.514, 17.801], [6.538, 8.01, 19.984], [4.735, 0.867, 14.026], [8.189, 9.717, 12.646], [4.282, 9.796, 18.906], [3.931, 6.977, 16.484], [6.615, 2.433, 17.794], [1.668, 9.13, 17.899], [4.395, 9.577, 14.177], [4.498, 5.757, 14.063], [1.558, 3.24, 18.015], [4.243, 3.831, 16.709], [4.24, 7.728, 13.424], [5.46, 0.686, 18.708], [6.16, 8.622, 12.26], [1.098, 5.454, 11.496], [1.754, 0.651, 12.704], [5.433, 7.841, 18.17], [2.631, 7.676, 11.73], [5.743, 1.37, 15.462], [9.156, 3.562, 14.179], [8.709, 6.944, 15.853], [8.394, 9.339, 14.901], [0.451, 7.038, 12.669], [10.234, 3.331, 11.587]]}, "structure_after_r2SCAN": {"cell_angstrom": [10.5, 10.5, 29.0], "elements": "O O O O O O O O Si O Si O O O Si O Si O O Si O Si O O Si Si Si O O O Si O O O Si O Si O O O Si O O O O O O O O Si Si Si Si O Si O O O O Si O O Si O Si O Si O O O Si Si Hf O O Hf Hf O O O O Hf O O O O O Hf O Hf O O O O Hf O O Hf O Hf O Hf O O O O O O Hf O O O O Hf Hf Hf O Hf O O Hf O O O Hf O Hf O O O Hf Hf O O Hf O Hf O O O Hf O Hf O Ga Ce O O O O O O O O Ce Ga O O O Ce O O Ce Ce O Ce O", "tags": "00101010110110110010100000011110010101010110100010100010111100111010101121212222121221211112112121121212221122221211212211212212212211211112121111111111111111111111111", "positions_angstrom": [[5.346, 7.885, 5.396], [6.791, 5.822, 5.796], [7.799, 10.198, 10.448], [0.037, 2.566, 6.612], [5.572, 3.505, 11.212], [3.437, 4.273, 8.031], [0.992, 6.254, 17.79], [1.665, 0.792, 5.644], [2.472, 8.349, 10.14], [5.853, 1.271, 9.651], [1.586, 2.216, 6.406], [7.337, 4.88, 9.857], [10.303, 9.33, 11.975], [2.336, 8.826, 7.142], [7.39, 0.879, 9.42], [-0.104, 0.966, 10.406], [7.77, 0.373, 6.244], [4.191, 5.452, 5.772], [0.533, 2.28, 14.438], [1.474, 7.513, 7.618], [6.19, 7.167, 15.412], [8.383, 5.905, 6.066], [7.542, 0.557, 7.84], [5.347, 9.317, 7.592], [9.937, 8.491, 5.856], [5.214, 8.133, 8.707], [2.143, 9.734, 5.781], [1.598, 3.574, 9.616], [1.756, 9.793, 10.096], [3.976, 8.45, 9.647], [9.357, 1.954, 11.149], [5.153, 6.782, 7.791], [8.458, 3.424, 7.931], [-0.257, 7.658, 16.007], [2.932, 2.97, 8.846], [5.087, 1.128, 12.182], [5.375, 6.476, 6.194], [8.257, 7.644, 11.728], [8.534, 5.994, 7.691], [1.573, 7.491, 13.946], [9.028, 3.075, 6.433], [3.305, 7.662, 19.098], [9.921, 5.006, 9.584], [8.937, 9.77, 5.945], [6.072, 6.052, 11.674], [9.098, 7.178, 5.319], [3.725, 9.862, 5.34], [1.899, 6.135, 6.839], [8.192, 2.176, 10.062], [8.52, 4.809, 8.801], [6.7, 7.493, 11.27], [2.922, 4.879, 6.6], [5.168, 9.394, 5.964], [10.449, 7.977, 7.31], [1.497, 1.067, 13.916], [0.84, 8.941, 5.077], [6.457, 7.869, 9.705], [7.779, 4.15, 12.479], [8.832, 1.421, 12.587], [0.536, 4.316, 10.527], [6.382, 10.398, 5.53], [2.355, 1.893, 7.792], [6.497, 2.705, 15.837], [3.668, 2.272, 10.067], [1.006, 10.543, 16.451], [8.192, 1.866, 5.736], [5.062, 2.022, 10.842], [2.261, 3.598, 5.808], [1.66, 7.301, 9.202], [8.988, 4.465, 5.581], [0.766, 10.394, 11.213], [6.728, 4.599, 11.338], [3.334, 2.655, 23.115], [9.958, 0.396, 16.514], [2.045, 4.408, 23.485], [1.531, 6.667, 15.719], [0.668, 4.407, 22.015], [-0.454, 9.658, 21.718], [7.326, 6.15, 21.524], [7.32, 9.652, 21.524], [8.977, 8.538, 19.756], [3.33, 9.655, 23.116], [8.87, 6.289, 17.901], [4.799, 6.156, 21.717], [4.484, 7.905, 23.536], [6.13, 4.067, 19.826], [2.072, 9.656, 21.532], [7.444, 2.506, 19.412], [3.285, 4.559, 19.426], [4.865, 4.134, 18.343], [7.92, 2.012, 15.489], [7.29, 7.904, 23.476], [8.22, 0.825, 18.511], [9.408, 6.018, 13.845], [0.667, 7.908, 22.017], [1.374, 4.804, 15.213], [2.039, 0.906, 23.487], [2.144, 9.542, 19.402], [0.899, 7.902, 19.867], [3.336, 6.155, 23.113], [2.914, 1.859, 14.222], [5.919, 4.407, 22.01], [1.281, 0.889, 19.785], [9.731, 7.908, 23.54], [4.486, 4.406, 23.538], [2.042, 7.908, 23.488], [9.195, 4.478, 16.014], [0.798, 4.456, 19.886], [8.579, 9.655, 23.108], [2.076, 6.159, 21.532], [-0.452, 2.658, 21.719], [4.795, 9.658, 21.72], [8.991, 3.492, 18.982], [8.581, 2.657, 23.108], [2.163, 3.079, 15.843], [4.931, 5.555, 15.469], [4.482, 0.907, 23.54], [1.998, 2.744, 19.339], [7.289, 0.908, 23.473], [9.729, 0.906, 23.537], [7.441, 9.607, 19.345], [6.131, 10.2, 17.39], [7.292, 4.409, 23.486], [6.472, 4.219, 15.26], [5.912, 0.907, 22.008], [7.322, 2.664, 21.525], [8.063, 10.6, 16.39], [-0.449, 6.158, 21.724], [9.733, 4.405, 23.539], [3.848, 2.27, 18.63], [0.665, 0.907, 22.015], [8.58, 6.154, 23.111], [8.21, 8.768, 17.361], [5.332, 5.899, 17.568], [5.915, 7.907, 22.007], [2.026, 1.225, 16.806], [2.089, 6.147, 19.502], [6.051, 0.879, 19.885], [1.301, 10.24, 14.849], [2.074, 2.653, 21.533], [9.961, 7.926, 18.204], [4.796, 2.658, 21.719], [10.007, 4.624, 17.841], [5.984, 8.216, 19.566], [4.514, 0.972, 13.897], [7.94, 9.829, 12.546], [3.764, 10.016, 18.449], [3.459, 7.122, 16.055], [6.295, 2.716, 17.517], [1.153, 9.311, 17.575], [4.207, 9.722, 14.253], [4.129, 5.875, 13.731], [1.19, 3.433, 17.596], [3.872, 4.002, 16.373], [3.923, 7.917, 13.372], [4.979, 0.858, 18.302], [5.942, 8.571, 12.238], [1.08, 5.402, 11.574], [1.601, 0.665, 12.373], [4.939, 8.097, 17.701], [2.414, 7.854, 11.649], [5.383, 1.694, 15.304], [9.203, 3.691, 14.036], [8.289, 6.949, 15.63], [8.034, 9.447, 14.679], [0.15, 7.113, 12.378], [10.214, 3.285, 11.522]]}, "run_times": ["melt and quench of 2 cells with the learned potential PET-MAD, 64 runs (167 atoms): 2,063 to 5,001 s each on 4 vCPUs (AMD EPYC, Intel Xeon).", "r²SCAN relaxation, 128 runs (167 atoms): 434 to 13,799 s each on 16 vCPUs (AMD EPYC, Intel Xeon).", "HSE06 single point, 4 runs (167 atoms): 563 to 1,136 s each on 16 vCPUs (AMD EPYC, Intel Xeon)."]}